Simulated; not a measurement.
{"formula": "MgZnMnF6", "space_group": "P-31c", "property": "band gap", "method": {"name": "HSE06, without phonons or spin–orbit coupling", "program": "dft", "known_error": "We have no test on such salts of divalent manganese, and in our tests on ten ionic halides without moments, to which it gave 4 to 6 eV, HSE06 was 1.1 to 2.6 eV narrower than the measured band gap."}, "notes": ["Excitations within a partly filled d shell can absorb light far below this gap.", "The remaining notes are on the crystal's structure and ground state.", "r²SCAN+U can choose the wrong magnetic order, or give one to a crystal that really has none."], "caution": "The crystal's structure or ground state is in some doubt; see the notes after the results.", "values": {"band_gap_eV": 5.28, "gap_type": "direct", "valence_top_at": "Γ", "conduction_bottom_at": "Γ", "least_direct_gap_eV": 5.28, "sizes_of_the_largest_moments_within_atomic_spheres_μB": {"Mn": 4.33}}, "structure": {"cell": {"a": 5.161, "c": 9.139}, "sites": [["Mg", "2c", "1/3", "2/3", 0.25], ["Zn", "2d", "2/3", "1/3", 0.25], ["Mn", "2b", 0, 0, 0], ["F", "12i", 0.0067, 0.3462, 0.1329]], "relaxed_in": "r²SCAN+U (U = 1.7 eV on Mn)", "starting_structure": "a calculated one from the Alexandria database"}, "ground_state": {"method": "r²SCAN+U", "program": "dft", "energy_above_hull_meV_per_atom": 19, "band_gap_eV": 4.08, "magnetic_order": "antiferromagnetic", "kind_of_order_is_decided_in_this_method": false}, "notes_on_the_results": {"notes": ["The remaining notes are on the crystal's structure and ground state.", "The magnetic order is undecided, since the lowest states are too close to rank with confidence.", "The gap depends on the order: in r²SCAN+U and on the same k-points, another state, with a net moment of 5.0 μB per formula unit, has a gap that is 0.37 eV narrower."]}, "run_times": {"this_property": ["HSE06 single point (18 atoms, 32 k-points, spin-polarised): 21 s on 16 vCPUs (AMD EPYC)."]}}